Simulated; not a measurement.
{"formula": "Ti3Ni2Pt", "space_group": "P2/m", "property": "orbital make-up of the electronic states", "method": {"name": "r²SCAN, with Löwdin's projections of the states", "program": "our DFT code", "known_error": "In our tests on 61 crystals, our DFT code and VASP agreed within 0.05 eV on a centre and 1 point on a share nine times in ten, but another choice of orbitals often changes a share by 10 to 60% of itself, and typically moves a centre by 0.1 eV, or by 0.3 for an early metal's d and 0.7 for a metal's p."}, "notes": ["Our DFT code projects the states on free atoms' orbitals, made orthogonal by Löwdin's method, and our own script averages over energy, so counts and shares are approximate.", "A shell's centre is the mean energy of the middle 80% of its filled states, over all its element's atoms, and its marks are the means around their 10% and 90% points. Its count includes its share of the bonds, so a formally empty shell has one too.", "Energies are from the Fermi level, and states are counted down to −12 eV, or −17 for Ti 3d. A shell may have gaps between its marks, so its centre is a mean and needn't be a level. Weight in a distant band can pull a mark far out, and the centre too.", "Densities of states are of both spins, and are converged to about 5%, except beside narrow peaks and in dips. Those at the Fermi level are averaged over about 0.1 eV, so beside a steep edge they take in its tail.", "The rest of the states lies in shells that aren't named, such as most elements' outer s, or in no orbital, as between the atoms. Most metals' empty p shells aren't projected on, so their neighbours' counts and shares take in part of that weight.", "These states are calculated without spin–orbit coupling, which would split Pt 5d.", "The remaining notes are on the crystal's structure and ground state.", "r²SCAN can give a metal moments that are too large, or that the real one lacks, and can choose the wrong order."], "caution": "The crystal's structure or ground state is in some doubt; see the notes after the results.", "structure": {"cell": {"a": 4.652, "b": 2.78, "c": 6.782, "beta": 105.76}, "sites": [["Ti", "1a", 0, 0, 0], ["Ti", "2m", 0.2738, 0, 0.6446], ["Ni", "2n", 0.2548, 0.5, 0.3275], ["Pt", "1e", 0.5, 0.5, 0]], "relaxed_in": "r²SCAN", "starting_structure": "a calculated one from the Alexandria database"}, "values": {"filled_shells": {"Ti 3d": {"electrons_per_atom": 2.9, "centre_eV": -2.12, "lower_mark_eV": -4.8, "upper_mark_eV": -0.3}, "Ni 3d": {"electrons_per_atom": 8.8, "centre_eV": -2.39, "lower_mark_eV": -3.5, "upper_mark_eV": -1.3}, "Pt 5d": {"electrons_per_atom": 8.9, "centre_eV": -4.51, "lower_mark_eV": -5.8, "upper_mark_eV": -2.4}}, "states_at_the_fermi_level_per_eV_per_atom": 0.81, "mean_states_per_eV_per_atom_in_ranges_from_the_fermi_level": {"−1.5 to 0 eV": 0.78, "−0.3 to 0 eV": 0.77, "0 to 0.3 eV": 1.0, "0 to 1.5 eV": 1.12}, "shares_at_the_fermi_level_percent": {"Ti 3d": 64, "Ni 3d": 21, "Pt 5d": 4, "the rest": 11}, "states_at_the_fermi_level_per_eV_per_atom_of_its_element": {"Ti 3d": 1.04, "Ni 3d": 0.51, "Pt 5d": 0.17}}, "ground_state": {"method": "r²SCAN", "program": "our DFT code", "energy_above_hull_meV_per_atom": 60, "magnetic_order": "ferromagnetic", "kind_of_order_is_decided_in_this_method": false}, "notes_on_the_results": {"notes": ["Within 1.5 eV of the Fermi level the density of states, per eV and atom and averaged over about 0.1 eV, is highest (1.30) at +1.10 eV. Within 1.5 eV of the Fermi level it is lowest (0.68) at −1.40 eV.", "The remaining notes are on the crystal's structure and ground state.", "The crystal's relaxation began in space group Cmmm with 6 atoms in the primitive cell, and didn't keep that symmetry.", "The magnetic order is undecided, since the lowest states are too close to rank with confidence."]}, "run_times": {"this_property": ["Our DFT code, r²SCAN single point with density of states (12 atoms, 312 k-points, 1,920-point k-mesh for the density of states, spin-polarised): 2.9 min on 16 vCPUs (Intel Xeon)."]}}